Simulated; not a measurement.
{"formula": "ScAu2Al2", "space_group": "I4/mmm", "property": "electric field gradients and quadrupole couplings", "method": {"name": "r²SCAN", "program": "dft", "known_error": "These runs use's own PAW data, which differ from the ground state's."}, "notes": ["The gradients are for atoms at rest. Vzz is the tensor's principal value of largest size. A coupling is the size of eQVzz/h, for the isotope's tabulated quadrupole moment Q (Stone, IAEA, INDC(NDS)-0833, 2021).", "Spin–orbit coupling is left out, which can move the gradients at and beside Au. In our tests it moved some heavy elements' by next to nothing, and Bi's in Bi₂Se₃ by over half."], "caution": "Some of these results are doubtful; see the notes after them.", "structure": {"cell": {"a": 3.924, "c": 11.981}, "sites": [["Sc", "2a", 0, 0, 0], ["Au", "4e", 0, 0, 0.3883], ["Al", "4d", 0, 0.5, 0.25]], "relaxed_in": "r²SCAN", "starting_structure": "a calculated one from the Alexandria database"}, "values": {"sites": {"Sc": {"Vzz_1e21_V_per_m2": 2.9, "asymmetry": 0.0, "isotope": "45Sc", "quadrupole_coupling_size_MHz": 15.4, "highest_NQR_line_MHz": 3.3}, "Au": {"Vzz_1e21_V_per_m2": -20.0, "asymmetry": 0.0, "Vzz_axis": "along c (towards a neighbouring Au)", "isotope": "197Au", "quadrupole_coupling_size_MHz": 265, "highest_NQR_line_MHz": 132}, "Al": {"Vzz_1e21_V_per_m2": -0.62, "asymmetry": 0.0, "isotope": "27Al", "quadrupole_coupling_size_MHz": 2.18, "highest_NQR_line_MHz": 0.655}}}, "ground_state": {"method": "r²SCAN", "program": "dft", "energy_above_hull_meV_per_atom": 80, "magnetic_order": "none"}, "notes_on_the_results": {"notes": ["By Löwdin's projections in the DFT code, Au's d orbitals hold 9.57 electrons, and dxy + dx²−y² − (dxz + dyz)/2 − dz² is +0.02, with z along the axis of Vzz. These counts move charge from anions to cations, so they compare only between sites with like neighbours, and to about 0.03 electron. A positive imbalance makes Vzz more positive, but uneven p orbitals, which aren't counted, often outweigh it.", "The gradient at Au is less sure than the known error says. Those of linear gold(I) were 11 to 38% too small, and those of square-planar gold(III) up to 1.9 mm/s off, most of all where the measured one is near zero.", "At Sc and Al, a coarser mesh of k-points may change the gradient by up to a quarter, or by 0.04 × 10²¹ V/m² where it is small."]}, "run_times": {"this_property": ["r²SCAN single point with electric field gradients (5 atoms, 4,608 k-points): 57 s on 4 vCPUs (Intel Xeon).", "r²SCAN single point with electric field gradients on a coarser k-mesh as a check (5 atoms, 2,048 k-points): 11 s on 4 vCPUs (Intel Xeon).", "r²SCAN single point (5 atoms, 972 k-points): 10 s on 4 vCPUs (Intel Xeon).", "Together these used 5.2 vCPU-minutes."]}}